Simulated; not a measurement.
{"formula": "SrZn2Ga", "space_group": "Amm2", "property": "relaxed structure and formation energy", "method": {"name": "r²SCAN", "program": "dft", "known_error": "On alloys and other crystals with few anions or none in our tests, it missed measured formation enthalpies by 0.05 eV per atom and volumes by 1.5% on average. Its competing phases and elements may have used any of our builds. Put on one zero, their energies agreed within 0.13 meV per atom in nine of ten, but about one magnetic run in fifty ended in another state."}, "notes": ["A learned potential took the relaxation's first steps, and DFT finished it. No distortion of lower symmetry was looked for, except any that an order of spins or orbitals brings, so the crystal may be unstable against one.", "The hull is built from a list of measured and predicted phases of these elements, in the same method. Most of those were relaxed by a learned potential and then loosely by DFT, which in a few left the potential's cell as it was.", "The states at the Fermi level are averaged over about 0.1 eV.", "A label such as Sr1 counts that element's sites, in the structure's order.", "The formation energy is relative to fcc Sr (ferromagnetic in r²SCAN, unlike the real metal; the moments lower that metal by about 8 meV per Sr atom), hcp Zn and α-Ga.", "Our list of phases has no other structure of this formula, so none was compared."], "structure": {"cell": {"a": 7.137, "b": 4.176, "c": 11.686}, "sites": [["Sr", "2a", 0, 0, 0], ["Sr", "2b", 0.5, 0, 0.1051], ["Zn", "2a", 0, 0, 0.2782], ["Zn", "2b", 0.5, 0, 0.8202], ["Zn", "4c", 0.1838, 0, 0.7216], ["Ga", "4c", 0.3135, 0, 0.3911]], "relaxed_in": "r²SCAN", "before_relaxation": {"source": "a calculated one from the Alexandria database", "space_group": "Amm2", "cell": {"a": 7.162, "b": 4.298, "c": 11.586}, "sites": [["Sr", "2a", 0, 0, 0], ["Sr", "2b", 0.5, 0, 0.117], ["Zn", "2a", 0, 0, 0.2801], ["Zn", "2b", 0.5, 0, 0.8324], ["Zn", "4c", 0.1856, 0, 0.7189], ["Ga", "4c", 0.3116, 0, 0.405]]}}, "values": {"formation_energy_eV_per_atom": -0.313, "energy_above_hull_meV_per_atom": 74, "cohesive_energy_eV_per_atom": 2.21, "band_gap_eV": 0.0, "states_at_fermi_level_per_eV_per_atom": 0.37, "unenhanced_sommerfeld_coefficient_mJ_per_K2_per_mol_of_atoms": 0.86, "density_g_per_cm3": 5.49, "volume_Å3_per_atom": 21.77, "magnetic_order": "none", "dimensions_of_bonding": 3, "is_polar": true, "nearest_neighbours_Å": {"Zn–Zn": 2.53, "Zn–Ga": 2.6, "Sr–Zn": 3.25}, "neighbours": {"Sr1": "9 Zn at 3.25 to 3.58 Å, 4 Ga at 3.31 Å and 2 Sr at 3.77 Å", "Sr2": "7 Zn (2 at 3.27, 1 at 3.33 and 4 at 3.36 Å), 6 Ga (4 at 3.52 and 2 at 3.60 Å) and 2 Sr at 3.77 Å", "Zn1": "4 Zn at 2.55 Å, 2 Ga at 2.60 Å and 3 Sr (1 at 3.25 and 2 at 3.33 Å)", "Zn2": "2 Zn at 2.53 Å, 4 Ga at 2.61 Å and 3 Sr (2 at 3.27 and 1 at 3.33 Å)", "Zn3": "4 Zn (1 at 2.53, 2 at 2.55 and 1 at 2.62 Å), 2 Ga at 3.02 Å and 5 Sr (2 at 3.36, 1 at 3.51 and 2 at 3.58 Å)", "Ga": "5 Zn (1 at 2.60, 2 at 2.61 and 2 at 3.02 Å), 1 Ga at 2.66 Å and 5 Sr (2 at 3.31, 2 at 3.52 and 1 at 3.60 Å)"}, "lowest_mixture_of_other_formulas": [{"formula": "SrZn5", "space_group": "Pnma", "share_of_atoms": 0.5, "formation_energy_eV_per_atom": -0.26, "structure_is_from": "the Materials Project"}, {"formula": "SrGa2", "space_group": "P6/mmm", "share_of_atoms": 0.25, "formation_energy_eV_per_atom": -0.602, "structure_is_from": "the Materials Project"}, {"formula": "SrZnGa", "space_group": "Imm2", "share_of_atoms": 0.25, "formation_energy_eV_per_atom": -0.426, "structure_is_from": "OQMD"}], "energy_above_that_mixture_meV_per_atom": 74}, "notes_on_the_results": {"notes": ["No lower state came from starting with parallel spins."]}, "run_times": {"relaxation_and_ground_state": ["The learned potential PET-MAD, first guess at the structure, which DFT may not use (8 atoms): 11 s on 4 vCPUs (AMD EPYC).", "r²SCAN single point, 5 runs (8 atoms): from 16 s (48 k-points, spin-polarised) to 42 s (540 k-points) on 4 vCPUs (Intel Xeon), summing to 2.3 min.", "r²SCAN relaxation (8 atoms, 240 k-points, 5 steps): 11 s on 16 vCPUs (Intel Xeon).", "r²SCAN single point with band energies (8 atoms, 300 k-points, bands at 244 k-points): 27 s on 16 vCPUs (Intel Xeon).", "Together these used 20 vCPU-minutes."]}}